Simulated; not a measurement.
{"formula": "NiCd", "space_group": "Fd-3m", "property": "magnetic moments under pressure", "method": {"name": "r²SCAN, from cells of slightly less and more volume with the shape and atoms relaxed, at 0 K", "program": "dft", "known_error": "In our tests of r²SCAN on three strongly magnetic metals, the net moment's fall with pressure was within 12% of the measured one in two of them, but three times too small in YFe₂, and in 29 crystals whose d ln m/d ln V was 1 or more, another meta-GGA found no magnetic order in half, and typically differed by a factor of two in the rest."}, "notes": ["The remaining notes are on the crystal's structure and ground state.", "r²SCAN can give a metal moments that are too large, or that the real one lacks, and can choose the wrong order."], "caution": "The crystal's structure or ground state is in some doubt; see the notes after the results.", "values": {"log_moment_slope_with_log_volume": 2.28, "hydrostatic_bulk_modulus_GPa": 106}, "structure": {"origin_choice": 2, "cell": {"a": 11.349}, "sites": [["Ni", "16c", 0, 0, 0], ["Ni", "32e", 0.202, 0.202, 0.202], ["Cd", "48f", 0.4268, 0.125, 0.125]], "relaxed_in": "r²SCAN", "starting_structure": "a measured one from the Crystallography Open Database"}, "ground_state": {"method": "r²SCAN", "program": "dft", "energy_above_hull_meV_per_atom": 15, "magnetic_order": "ferromagnetic"}, "notes_on_the_results": {"notes": ["With 2% less and more volume (steps of 0.02 in ln V), and the shape and atoms relaxed, in the same magnetic order, the pressure changes by +2.23 and −1.99 GPa, which is a bulk modulus of 106 GPa.", "The integral of the spin density's size, which is 0.31 μB per atom, changes by −4.88% when squeezed and by +4.24% when stretched, so d ln m/d ln V is 2.28. The net moment changes by −0.022 and +0.018 μB per formula unit.", "The remaining notes are on the crystal's structure and ground state.", "Learned potentials relaxed some other structures of this formula and put them higher, and DFT didn't calculate them, so one may still be lower."]}, "run_times": {"this_property": ["r²SCAN relaxation in a fixed cell, 3 runs (24 atoms, 6×6×6 k-mesh, spin-polarised, 3 steps): 37 to 53 s each on 16 vCPUs, summing to 2.3 min."]}}